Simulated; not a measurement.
{"formula": "Ca5FeO6", "space_group": "C2/m", "property": "lattice thermal conductivity", "of": {"temperature_K": 600}, "method": {"name": "the phonons' Boltzmann equation with three-phonon, four-phonon and isotope scattering but none by spins, and wave-like tunnelling between branches, on forces from r²SCAN+U", "program": "The DFT code, phono3py 4.13 and FourPhonon 1.3, with our own scripts for the force constants", "known_error": "In our test of r²SCAN near 300 K on 7 crystals with such strongly damped phonons, it was typically a factor of 1.4 from the measured value, and mostly too low. None of those was a metal or a magnet, or held hydrogen."}, "notes": ["The crystal is taken as perfectly ordered, and any mixing of its elements on one kind of site, as in a solid solution, would usually lower the conductivity, and greatly if their masses differ widely.", "The conductivity is a mean over directions, for the perfect lattice as it is at 0 K, whether or not that survives to this temperature.", "The force constants were fitted to the forces in 58 randomly displaced supercells, with Born charges found by perturbation theory with PBEsol+U, on the crystal as relaxed in that, with a U of 3.5 eV on Fe.", "The forces are those of the antiferromagnetic state that was calculated, at 0 K. Heat that the spins carry is left out, and so is their scattering of phonons. That scattering would lower the lattice's part, above all where the spins are disordered. In our test at 300 K, MnF₂, MnO and MnTe, and NiO and Fe₂O₃ with a U, came out at 0.7 to 1.4 times their measured conductivities, but Cr₂O₃ at 3.4 times.", "The strongest bonds set the cubic forces' share, which says little of a loosely held atom.", "The carriers' medians are weighted by the heat that each mode carries, and that of the free path needn't be the product of the other two. These medians follow whichever modes still carry the heat, so more scattering can raise them.", "Branches are counted from the lowest at each wavevector.", "The phonons' mesh has 810 wavevectors, and a listed mode's share of the heat is that of all its equivalent wavevectors together. The modes nearest Γ also stand for the longer waves that the mesh misses, so their shares, and those of the lowest frequencies, depend on the mesh. The four-phonon rates are sampled at random, so the lifetime and share of a mode that is scattered mostly that way can be far off.", "Tunnelling between branches is in the conductivity, and is left out of the shares of the heat and of the medians.", "This cell is nearly made up of copies of a smaller one, whose branches it folds together, so tunnelling's share isn't settled. In our test, on structures that a learned potential relaxed and with its forces, practically pure MgO, Si and AlN in cells of 16 to 64 atoms got 11 to 25% less conductivity than in their own cells, and up to 22% of it counted as tunnelling, against under 1%.", "An element's sites are numbered in the order in which the structure lists them.", "The heat capacity and the diffusivity too are the vibrations' alone.", "Wavevectors q are in the reciprocal axes of the conventional cell. After ≡ comes the shortest equivalent one.", "The remaining notes are on the crystal's structure and ground state.", "In our tests on oxides, the gap in r²SCAN with a U missed measured ones by 0.5 eV on average, and was about as often too wide as too narrow.", "r²SCAN+U can choose the wrong magnetic order, or give one to a crystal that really has none."], "caution": "Some of these results are doubtful; see the notes after them.", "values": {"conductivity_W_per_m_K": 3.2, "conductivity_by_axis_W_per_m_K": {"a": 3.3, "b": 3.0, "c": 3.4}, "principal_conductivities_W_per_m_K": [2.8, 3.0, 3.6], "isotopically_pure_conductivity_W_per_m_K": 3.2, "conductivity_in_100_nm_grains_W_per_m_K": 2.5, "conductivity_by_axis_within_one_100_nm_grain_W_per_m_K": {"a": 2.7, "b": 2.4, "c": 2.7}, "frequency_below_which_heat_is_carried_in_100_nm_grains_cm-1": {"50%": 99, "90%": 374}, "percent_of_heat_by_the_lowest_three_branches_in_100_nm_grains": 60, "lattice_thermal_diffusivity_mm2_per_s": 1.1, "isochoric_heat_capacity_MJ_per_m3_K": 3.01, "heat_carriers": {"median_free_path_nm": 15, "median_speed_km_per_s": 4.3, "median_lifetime_ps": 3.3, "percent_of_heat_capacity_that_carries_half_the_heat": 0.39}, "frequency_below_which_heat_is_carried_cm-1": {"50%": 71, "90%": 324}, "percent_of_heat_by_frequency_cm-1": {"0 to 50": 29, "50 to 100": 34, "100 to 150": 8, "150 to 200": 7, "200 to 250": 8, "250 to 300": 3, "300 to 350": 3, "350 to 400": 2, "400 to 450": 3, "over 450": 4}, "percent_of_heat_by_branch": {"1": 22, "2": 32, "3": 17, "4": 1, "5": 1, "6": 2, "7 to 36": 26}, "modes_that_carry_the_most_heat": [{"branch": 2, "at": "q = (0, 1/5, 0)", "equivalent_wavevectors": 2, "frequency_cm-1": 30, "speed_km_per_s": 4.5, "lifetime_ps": 55, "percent_of_heat": 5.6}, {"branch": 2, "at": "q = (1/9, 0, −1/9)", "equivalent_wavevectors": 2, "frequency_cm-1": 37, "speed_km_per_s": 4.5, "lifetime_ps": 46, "percent_of_heat": 4.8}, {"branch": 3, "at": "q = (0, 0, 1/9)", "equivalent_wavevectors": 2, "frequency_cm-1": 53, "speed_km_per_s": 7.8, "lifetime_ps": 14, "percent_of_heat": 4.1}, {"branch": 1, "at": "q = (1/9, 1/5, 0)", "equivalent_wavevectors": 4, "frequency_cm-1": 41, "speed_km_per_s": 4.3, "lifetime_ps": 25, "percent_of_heat": 3.9}, {"branch": 1, "at": "q = (1/9, 0, −1/9)", "equivalent_wavevectors": 2, "frequency_cm-1": 36, "speed_km_per_s": 4.5, "lifetime_ps": 37, "percent_of_heat": 3.6}, {"branch": 1, "at": "q = (0, 1/5, 1/9)", "equivalent_wavevectors": 4, "frequency_cm-1": 41, "speed_km_per_s": 4.3, "lifetime_ps": 18, "percent_of_heat": 2.7}, {"branch": 2, "at": "q = (1/9, 1/5, 1/9)", "equivalent_wavevectors": 4, "frequency_cm-1": 57, "speed_km_per_s": 4.3, "lifetime_ps": 16, "percent_of_heat": 2.0}, {"branch": 3, "at": "q = (1/9, 0, 0)", "equivalent_wavevectors": 2, "frequency_cm-1": 52, "speed_km_per_s": 7.6, "lifetime_ps": 6.5, "percent_of_heat": 1.9}], "heat_capacity_weighted_anharmonic_linewidth_percent_of_frequency": 7.3, "that_linewidth_without_four_phonon_scattering_percent": 4.8, "cubic_forces_at_classical_thermal_displacements_percent_of_harmonic": 21, "four_phonon_percent_of_heat_carrying_phonons_scattering": 25, "tunnelling_percent_of_conductivity": null}, "structure": {"cell": {"a": 5.752, "b": 10.073, "c": 5.743, "beta": 108.51}, "sites": [["Ca", "2a", 0, 0, 0], ["Ca", "4g", 0, 0.335, 0], ["Ca", "4h", 0, 0.1695, 0.5], ["Fe", "2d", 0, 0.5, 0.5], ["O", "4i", 0.2674, 0, 0.7313], ["O", "8j", 0.2484, 0.1646, 0.2476]], "relaxed_in": "r²SCAN+U (U = 2.5 eV on Fe)", "starting_structure": "a calculated one from the Alexandria database"}, "ground_state": {"method": "r²SCAN+U", "program": "dft", "energy_above_hull_meV_per_atom": 34, "magnetic_order": "antiferromagnetic", "kind_of_order_is_decided_in_this_method": false}, "notes_on_the_results": {"notes": ["The direction of the lowest principal value lies 32° from the normal to b and c.", "The conductivity would be 31% higher without four-phonon scattering, and unchanged in the relaxation-time approximation.", "Our own correction for the longest sound waves, which phono3py's mesh samples poorly, gives 12% of the conductivity.", "The grains' walls are taken to scatter every phonon. The conductivity in grains includes 0.76 W/(m K) of tunnelling, which was calculated again with the walls' scattering added to the modes' widths. The values by axis within one grain include tunnelling.", "Tunnelling isn't calculated again for the mean values without four-phonon scattering and with one isotope of each element, but is held at 0.76 W/(m K).", "By the fitted force constants, the lowest optical mode at Γ is 132 cm⁻¹, with 72% of its kinetic energy on Fe, 16% on Ca and 12% on O (12% on O2); and the lowest mode of the waves that double the cell, at the zone-boundary point q = (1, 0, 0) ≡ (0, 1, 0), is 100 cm⁻¹, with 74% of its kinetic energy on Fe and 21% on Ca. A mode can be low because its atoms are heavy, so these shares needn't show which atom is held most loosely.", "At 600 K its phonons are strongly damped. Heat then also shifts their frequencies, which is left out, and can change the value by a third or more.", "A separate calculation of its harmonic spectrum, by frozen waves, found no imaginary mode at its own wavevectors.", "The remaining notes are on the crystal's structure and ground state.", "The lowest calculated mixture of competing phases rests on the fitted energy of Fe, with which that metal's compounds are usually off by 0.1 eV for each of its atoms, and seldom by over 0.3. Alloys and other metal-rich compounds of Fe are left out in r²SCAN+U, and one of them might lower the mixture.", "The magnetic order is undecided, since the lowest states are too close to rank with confidence.", "The gap depends on the order: in r²SCAN+U and on the same k-points, another state, with a net moment of 4.0 μB per formula unit, has a gap that is 0.25 eV narrower."]}, "run_times": {"this_property": ["Drawing of randomly displaced supercells: 2 s on 4 vCPUs (AMD EPYC).", "r²SCAN+U single point, 62 runs (spin-polarised): from 18 s (72 atoms, 3 k-points) to 11 min (120 atoms, 6 k-points) on 16 vCPUs, summing to 96 min.", "PBEsol+U single point, 4 runs (24 atoms, spin-polarised): from 14 s (24 k-points, light settings) to 22 s (30 k-points) on 4 vCPUs (Intel Xeon), summing to 65 s.", "PBEsol+U single point (24 atoms, 147 k-points, spin-polarised): 24 s on 16 vCPUs (Intel Xeon).", "PBEsol+U search for the lowest filling of the orbitals, 2 runs (24 atoms, 12 k-points, spin-polarised, light settings): 12 to 50 s each on 4 vCPUs (Intel Xeon).", "PBEsol+U relaxation (24 atoms, 30 k-points, spin-polarised, 7 steps): 9 s on 16 vCPUs (AMD EPYC).", "PBEsol+U single point with band energies, 2 runs (24 atoms, 147 k-points, spin-polarised): 38 s (bands at 23 k-points) and 58 s (bands at 77 k-points) on 16 vCPUs (Intel Xeon).", "PBEsol+U DFPT permittivity and Born charges with their ground state (24 atoms, 48 k-points, further k-points of its own for the field's response, spin-polarised): 89 s on 16 vCPUs (AMD EPYC).", "phono3py and FourPhonon, phonon Boltzmann transport with three-phonon scattering and randomly sampled four-phonon processes, after a fit of force constants to given forces (12 atoms, 810 three-phonon q-points): 6.7 min on 16 vCPUs (AMD EPYC).", "Together these used 28 vCPU-hours."]}}